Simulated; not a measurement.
{"material": "amorphous Ti₀.₆Tb₀.₄O₁.₈ on GaN", "family": "amorphous insulators on GaN and silicon carbide", "design": {"channel": "GaN", "host": "Ti", "guest": "Tb", "share": 0.4, "nitrogen": 0}, "what": "one periodic stack of amorphous Ti₀.₆Tb₀.₄O₁.₈ and GaN(0001), with two interfaces", "formula": "Ga120Tb16Ti24H18N120O81", "method": "Quenched from the melt with the learned potential PET-MAD, and partly relaxed in r²SCAN (our DFT code) with the channel's inner planes held. The barriers use this stack's line-up, HSE06 edges for the channel, and dielectric-dependent PBE0 edges for the vibrating glass. The channel is two mirrored halves, whose backs are capped with hydrogen and face each other across a gap.", "check_against_measurements": {"summary": "Barriers for holes were compared with 18 photoemission values from three groups, mostly of simple oxides on GaN. A change of insulator within one group's values was 0.63 eV off, against 1.03 eV for predicting no change, but among the metal oxides alone it was hardly better than predicting no change. Barriers for electrons failed the same check (1.6 eV off, no better than no change), and oxynitrides, the interface's own dipole and the other properties are unchecked.", "properties": {"barrier for holes": {"bar": "missed, with an error in a change of 0.63 eV, where 0.5 was allowed and predicting no change gives 1.03", "least_change_taken_as_resolved": "0.65 eV"}}, "failed": {"barrier for electrons": "an error in a change of 1.63 eV, against a bar of 0.50 and 1.60 for predicting no change"}}, "known_limit": "Against 12 measured cases on GaN and SiC, ten of this method's conduction edges were within about 0.8 eV, as often high as low. MgO's was about 3 eV too low, and that of an oxide of Al and Ti 1.5 eV too high. So a change in the barrier for electrons between insulators was no better than predicting none. Where our DFT code holds a lanthanide's 4f shell in the core, it uses pslibrary's PAW files with an added f projector. That projector was set by agreement with VASP, so a repeat in VASP isn't wholly independent.", "caveats": ["The learned potential treated Tb as Y. DFT has Tb with its 4f shell in the core, so the edges leave out any 4f levels.", "By our own rule, a cell is partly crystallised if its cations' strongest Bragg peak is over half a perfect crystal's. Glassy ones have 0.15 to 0.4 of it, and some lie between.", "The hybrid's gaps of these glasses can miss those of real films by about 2 eV either way. Silica's is 9.9 eV against a measured 8.9 (Afanas'ev and Stesmans, 2000), and MgO's barriers on GaN are 2.3 eV for holes and 0.1 for electrons, against a measured 1.2 and 2.8 (Supardan and colleagues, 2019)."], "against_photoemission": "This very pair wasn't compared. In the check's TiO₂ on GaN, the insulator's conduction edge over the channel's valence edge is 0.53 eV above one group's measured value, and the barrier for holes is 0.34 eV above one group's measured value. This design may miss by another amount.", "quench_ps": 13.8, "partly_crystallised": false, "strongest_bragg_peak_of_the_cations": 0.25, "barriers_ev": {"electrons": 1.196, "holes": 0.796}, "r2scan_gap_at_one_k_point_ev": 2.424, "largest_force_left_ev_angstrom": 0.118, "structure_from_learned_potential": {"lattice_angstrom": [[9.567, 5.524, 0.0], [-9.567, 5.524, 0.0], [0.0, 0.0, 46.489]], "sites_fractional": [["Ga", 0.9966, 0.4957, 0.6041], ["Ga", 0.1641, 0.8343, 0.6012], ["Ga", 0.9937, 0.9931, 0.6061], ["Ga", 0.1633, 0.3303, 0.6025], ["Ga", 0.3281, 0.6628, 0.6009], ["Ga", 0.3268, 0.1686, 0.6032], ["Ga", 0.4968, 0.4999, 0.6047], ["Ga", 0.6624, 0.8284, 0.6038], ["Ga", 0.4938, 0.9976, 0.603], ["Ga", 0.6644, 0.3319, 0.6029], ["Ga", 0.8361, 0.6619, 0.6033], ["Ga", 0.8299, 0.1637, 0.6034], ["N", 0.1608, 0.6632, 0.5893], ["N", 0.3317, 0.0041, 0.5892], ["N", 0.1586, 0.1611, 0.5898], ["N", 0.3308, 0.4974, 0.5891], ["N", 0.4966, 0.832, 0.5893], ["N", 0.4979, 0.3343, 0.5903], ["N", 0.6667, 0.663, 0.5909], ["N", 0.8285, 0.9952, 0.5903], ["N", 0.6618, 0.1636, 0.5901], ["N", 0.8308, 0.4936, 0.5888], ["N", 0.9967, 0.8307, 0.5888], ["N", 0.9971, 0.3304, 0.5896], ["Ga", 0.165, 0.6657, 0.5474], ["Ga", 0.3336, 0.0011, 0.5474], ["Ga", 0.1649, 0.1651, 0.5479], ["Ga", 0.3333, 0.4993, 0.5473], ["Ga", 0.5003, 0.8336, 0.5474], ["Ga", 0.4998, 0.3337, 0.548], ["Ga", 0.6669, 0.666, 0.5483], ["Ga", 0.8333, 0.9992, 0.5483], ["Ga", 0.6663, 0.1664, 0.5478], ["Ga", 0.8333, 0.4992, 0.5475], ["Ga", 0.9992, 0.8335, 0.5475], ["Ga", 0.9996, 0.3331, 0.5478], ["N", 0.0, 0.5, 0.5339], ["N", 0.1667, 0.8333, 0.5339], ["N", 0.0, 0.0, 0.5339], ["N", 0.1667, 0.3333, 0.5339], ["N", 0.3333, 0.6667, 0.5339], ["N", 0.3333, 0.1667, 0.5339], ["N", 0.5, 0.5, 0.5339], ["N", 0.6667, 0.8333, 0.5339], ["N", 0.5, 0.0, 0.5339], ["N", 0.6667, 0.3333, 0.5339], ["N", 0.8333, 0.6667, 0.5339], ["N", 0.8333, 0.1667, 0.5339], ["Ga", 0.0, 0.5, 0.4918], ["Ga", 0.1667, 0.8333, 0.4918], ["Ga", 0.0, 0.0, 0.4918], ["Ga", 0.1667, 0.3333, 0.4918], ["Ga", 0.3333, 0.6667, 0.4918], ["Ga", 0.3333, 0.1667, 0.4918], ["Ga", 0.5, 0.5, 0.4918], ["Ga", 0.6667, 0.8333, 0.4918], ["Ga", 0.5, 0.0, 0.4918], ["Ga", 0.6667, 0.3333, 0.4918], ["Ga", 0.8333, 0.6667, 0.4918], ["Ga", 0.8333, 0.1667, 0.4918], ["N", 0.1667, 0.6667, 0.478], ["N", 0.3333, 1.0, 0.478], ["N", 0.1667, 0.1667, 0.478], ["N", 0.3333, 0.5, 0.478], ["N", 0.5, 0.8333, 0.478], ["N", 0.5, 0.3333, 0.478], ["N", 0.6667, 0.6667, 0.478], ["N", 0.8333, 1.0, 0.478], ["N", 0.6667, 0.1667, 0.478], ["N", 0.8333, 0.5, 0.478], ["N", 0.0, 0.8333, 0.478], ["N", 1.0, 0.3333, 0.478], ["Ga", 0.1667, 0.6667, 0.4359], ["Ga", 0.3333, 1.0, 0.4359], ["Ga", 0.1667, 0.1667, 0.4359], ["Ga", 0.3333, 0.5, 0.4359], ["Ga", 0.5, 0.8333, 0.4359], ["Ga", 0.5, 0.3333, 0.4359], ["Ga", 0.6667, 0.6667, 0.4359], ["Ga", 0.8333, 1.0, 0.4359], ["Ga", 0.6667, 0.1667, 0.4359], ["Ga", 0.8333, 0.5, 0.4359], ["Ga", 0.0, 0.8333, 0.4359], ["Ga", 1.0, 0.3333, 0.4359], ["N", 0.0, 0.5, 0.4222], ["N", 0.1667, 0.8333, 0.4222], ["N", 0.0, 0.0, 0.4222], ["N", 0.1667, 0.3333, 0.4222], ["N", 0.3333, 0.6667, 0.4222], ["N", 0.3333, 0.1667, 0.4222], ["N", 0.5, 0.5, 0.4222], ["N", 0.6667, 0.8333, 0.4222], ["N", 0.5, 0.0, 0.4222], ["N", 0.6667, 0.3333, 0.4222], ["N", 0.8333, 0.6667, 0.4222], ["N", 0.8333, 0.1667, 0.4222], ["Ga", 0.0, 0.5, 0.3801], ["Ga", 0.1667, 0.8333, 0.3801], ["Ga", 0.0, 0.0, 0.3801], ["Ga", 0.1667, 0.3333, 0.3801], ["Ga", 0.3333, 0.6667, 0.3801], ["Ga", 0.3333, 0.1667, 0.3801], ["Ga", 0.5, 0.5, 0.3801], ["Ga", 0.6667, 0.8333, 0.3801], ["Ga", 0.5, 0.0, 0.3801], ["Ga", 0.6667, 0.3333, 0.3801], ["Ga", 0.8333, 0.6667, 0.3801], ["Ga", 0.8333, 0.1667, 0.3801], ["N", 0.1667, 0.6667, 0.3663], ["N", 0.3333, 1.0, 0.3663], ["N", 0.1667, 0.1667, 0.3663], ["N", 0.3333, 0.5, 0.3663], ["N", 0.5, 0.8333, 0.3663], ["N", 0.5, 0.3333, 0.3663], ["N", 0.6667, 0.6667, 0.3663], ["N", 0.8333, 1.0, 0.3663], ["N", 0.6667, 0.1667, 0.3663], ["N", 0.8333, 0.5, 0.3663], ["N", 0.0, 0.8333, 0.3663], ["N", 1.0, 0.3333, 0.3663], ["H", 0.3333, 1.0, 0.3444], ["H", 0.1667, 0.1667, 0.3444], ["H", 0.3333, 0.5, 0.3444], ["H", 0.5, 0.8333, 0.3444], ["H", 0.6667, 0.6667, 0.3444], ["H", 0.6667, 0.1667, 0.3444], ["H", 0.8333, 0.5, 0.3444], ["H", 0.0, 0.8333, 0.3444], ["H", 1.0, 0.3333, 0.3444], ["Ga", 0.9984, 0.5028, 0.9973], ["Ga", 0.1664, 0.8367, 0.9997], ["Ga", 0.9997, 0.0039, 0.0028], ["Ga", 0.1698, 0.3412, 0.0011], ["Ga", 0.3354, 0.6735, 0.998], ["Ga", 0.3371, 0.1674, 0.0005], ["Ga", 0.5027, 0.5056, 0.001], ["Ga", 0.6662, 0.8365, 0.0032], ["Ga", 0.5035, 0.0057, 0.9994], ["Ga", 0.6673, 0.3382, 0.9973], ["Ga", 0.8368, 0.6739, 0.0021], ["Ga", 0.8336, 0.1731, 0.9991], ["N", 0.166, 0.6685, 0.0125], ["N", 0.3331, 0.0007, 0.014], ["N", 0.1691, 0.1718, 0.0137], ["N", 0.3362, 0.507, 0.0135], ["N", 0.4992, 0.8367, 0.0141], ["N", 0.5016, 0.3364, 0.0131], ["N", 0.6695, 0.6716, 0.0153], ["N", 0.8339, 0.0069, 0.0144], ["N", 0.6701, 0.1753, 0.013], ["N", 0.8337, 0.5033, 0.0131], ["N", 0.0026, 0.8394, 0.0146], ["N", 0.0005, 0.3372, 0.013], ["Ga", 0.1665, 0.6664, 0.0549], ["Ga", 0.3333, 0.9997, 0.0557], ["Ga", 0.1678, 0.1679, 0.056], ["Ga", 0.334, 0.5016, 0.0557], ["Ga", 0.4988, 0.8335, 0.0558], ["Ga", 0.501, 0.3336, 0.0555], ["Ga", 0.6672, 0.667, 0.0567], ["Ga", 0.8334, 0.0015, 0.0564], ["Ga", 0.6672, 0.1682, 0.0552], ["Ga", 0.8334, 0.4993, 0.0552], ["Ga", 0.0009, 0.8338, 0.0565], ["Ga", 0.9996, 0.334, 0.0554], ["N", 0.0, 0.5, 0.0696], ["N", 0.1667, 0.8333, 0.0696], ["N", 0.0, 0.0, 0.0696], ["N", 0.1667, 0.3333, 0.0696], ["N", 0.3333, 0.6667, 0.0696], ["N", 0.3333, 0.1667, 0.0696], ["N", 0.5, 0.5, 0.0696], ["N", 0.6667, 0.8333, 0.0696], ["N", 0.5, 0.0, 0.0696], ["N", 0.6667, 0.3333, 0.0696], ["N", 0.8333, 0.6667, 0.0696], ["N", 0.8333, 0.1667, 0.0696], ["Ga", 0.0, 0.5, 0.1117], ["Ga", 0.1667, 0.8333, 0.1117], ["Ga", 0.0, 0.0, 0.1117], ["Ga", 0.1667, 0.3333, 0.1117], ["Ga", 0.3333, 0.6667, 0.1117], ["Ga", 0.3333, 0.1667, 0.1117], ["Ga", 0.5, 0.5, 0.1117], ["Ga", 0.6667, 0.8333, 0.1117], ["Ga", 0.5, 0.0, 0.1117], ["Ga", 0.6667, 0.3333, 0.1117], ["Ga", 0.8333, 0.6667, 0.1117], ["Ga", 0.8333, 0.1667, 0.1117], ["N", 0.1667, 0.6667, 0.1255], ["N", 0.3333, 1.0, 0.1255], ["N", 0.1667, 0.1667, 0.1255], ["N", 0.3333, 0.5, 0.1255], ["N", 0.5, 0.8333, 0.1255], ["N", 0.5, 0.3333, 0.1255], ["N", 0.6667, 0.6667, 0.1255], ["N", 0.8333, 1.0, 0.1255], ["N", 0.6667, 0.1667, 0.1255], ["N", 0.8333, 0.5, 0.1255], ["N", 0.0, 0.8333, 0.1255], ["N", 1.0, 0.3333, 0.1255], ["Ga", 0.1667, 0.6667, 0.1676], ["Ga", 0.3333, 1.0, 0.1676], ["Ga", 0.1667, 0.1667, 0.1676], ["Ga", 0.3333, 0.5, 0.1676], ["Ga", 0.5, 0.8333, 0.1676], ["Ga", 0.5, 0.3333, 0.1676], ["Ga", 0.6667, 0.6667, 0.1676], ["Ga", 0.8333, 1.0, 0.1676], ["Ga", 0.6667, 0.1667, 0.1676], ["Ga", 0.8333, 0.5, 0.1676], ["Ga", 0.0, 0.8333, 0.1676], ["Ga", 1.0, 0.3333, 0.1676], ["N", 0.0, 0.5, 0.1814], ["N", 0.1667, 0.8333, 0.1814], ["N", 0.0, 0.0, 0.1814], ["N", 0.1667, 0.3333, 0.1814], ["N", 0.3333, 0.6667, 0.1814], ["N", 0.3333, 0.1667, 0.1814], ["N", 0.5, 0.5, 0.1814], ["N", 0.6667, 0.8333, 0.1814], ["N", 0.5, 0.0, 0.1814], ["N", 0.6667, 0.3333, 0.1814], ["N", 0.8333, 0.6667, 0.1814], ["N", 0.8333, 0.1667, 0.1814], ["Ga", 0.0, 0.5, 0.2235], ["Ga", 0.1667, 0.8333, 0.2235], ["Ga", 0.0, 0.0, 0.2235], ["Ga", 0.1667, 0.3333, 0.2235], ["Ga", 0.3333, 0.6667, 0.2235], ["Ga", 0.3333, 0.1667, 0.2235], ["Ga", 0.5, 0.5, 0.2235], ["Ga", 0.6667, 0.8333, 0.2235], ["Ga", 0.5, 0.0, 0.2235], ["Ga", 0.6667, 0.3333, 0.2235], ["Ga", 0.8333, 0.6667, 0.2235], ["Ga", 0.8333, 0.1667, 0.2235], ["N", 0.1667, 0.6667, 0.2372], ["N", 0.3333, 1.0, 0.2372], ["N", 0.1667, 0.1667, 0.2372], ["N", 0.3333, 0.5, 0.2372], ["N", 0.5, 0.8333, 0.2372], ["N", 0.5, 0.3333, 0.2372], ["N", 0.6667, 0.6667, 0.2372], ["N", 0.8333, 1.0, 0.2372], ["N", 0.6667, 0.1667, 0.2372], ["N", 0.8333, 0.5, 0.2372], ["N", 0.0, 0.8333, 0.2372], ["N", 1.0, 0.3333, 0.2372], ["H", 0.3333, 1.0, 0.2592], ["H", 0.1667, 0.1667, 0.2592], ["H", 0.3333, 0.5, 0.2592], ["H", 0.5, 0.8333, 0.2592], ["H", 0.6667, 0.6667, 0.2592], ["H", 0.6667, 0.1667, 0.2592], ["H", 0.8333, 0.5, 0.2592], ["H", 0.0, 0.8333, 0.2592], ["H", 1.0, 0.3333, 0.2592], ["O", 0.3168, 0.5028, 0.6873], ["O", 0.4575, 0.1605, 0.8306], ["O", 0.1435, 0.9343, 0.8414], ["O", 0.7286, 0.1713, 0.7445], ["O", 0.9952, 0.0233, 0.9616], ["O", 0.1903, 0.2262, 0.6947], ["Tb", 0.4786, 0.1751, 0.6694], ["O", 0.3402, 0.5603, 0.9027], ["O", 0.5201, 0.2423, 0.7499], ["O", 0.5605, 0.7486, 0.8618], ["Tb", 0.1574, 0.5002, 0.9312], ["O", 0.6435, 0.599, 0.9113], ["Ti", 0.6326, 0.5349, 0.7086], ["O", 0.6813, 0.2396, 0.7996], ["O", 0.8696, 0.0779, 0.6961], ["Tb", 0.3449, 0.4683, 0.7994], ["Tb", 0.3022, 0.2016, 0.735], ["O", 0.823, 0.1551, 0.6426], ["Tb", 0.3498, 0.9122, 0.9321], ["Ti", 0.9945, 0.4613, 0.7999], ["Ti", 0.507, 0.2495, 0.7916], ["O", 0.9534, 0.6246, 0.7991], ["O", 0.9384, 0.3123, 0.773], ["O", 0.6678, 0.3376, 0.644], ["O", 0.9355, 0.3487, 0.8326], ["O", 0.6249, 0.9594, 0.7859], ["O", 0.4694, 0.5097, 0.6444], ["O", 0.8527, 0.3628, 0.6931], ["O", 0.0644, 0.381, 0.7194], ["Ti", 0.8934, 0.3556, 0.7344], ["O", 0.8547, 0.557, 0.9187], ["O", 0.1457, 0.6984, 0.9121], ["O", 0.9786, 0.4637, 0.6439], ["O", 0.2793, 0.7369, 0.8588], ["O", 0.9953, 0.6785, 0.8566], ["O", 0.5079, 0.3996, 0.8015], ["Ti", 0.6932, 0.5377, 0.9436], ["Tb", 0.7835, 0.604, 0.8765], ["Tb", 0.6795, 0.2236, 0.8486], ["O", 0.7768, 0.895, 0.7458], ["O", 0.3135, 0.1554, 0.9608], ["O", 0.353, 0.0441, 0.7115], ["Tb", 0.0064, 0.8146, 0.6691], ["O", 0.6833, 0.8519, 0.9632], ["Ti", 0.2744, 0.1158, 0.828], ["O", 0.3424, 0.6764, 0.9582], ["O", 0.8043, 0.7331, 0.8351], ["O", 0.3235, 0.4132, 0.7495], ["Ti", 0.9726, 0.7654, 0.8231], ["Ti", 0.3725, 0.6402, 0.8672], ["O", 0.9691, 0.8675, 0.7136], ["Tb", 0.9159, 0.7093, 0.7541], ["Ti", 0.5392, 0.1048, 0.7304], ["Ti", 0.1143, 0.0335, 0.8806], ["O", 0.4571, 0.8126, 0.6848], ["O", 0.4603, 0.9282, 0.7435], ["Tb", 0.8097, 0.331, 0.9195], ["O", 0.9979, 0.8319, 0.9037], ["Tb", 0.6818, 0.8489, 0.8214], ["O", 0.5435, 0.5407, 0.9624], ["O", 0.517, 0.6811, 0.7939], ["Tb", 0.0734, 0.2898, 0.8584], ["Ti", 0.8297, 0.4646, 0.6632], ["O", 0.4747, 0.3518, 0.696], ["Tb", 0.5223, 0.6952, 0.9306], ["Ti", 0.922, 0.9964, 0.724], ["Ti", 0.1716, 0.1745, 0.9485], ["Ti", 0.6397, 0.9633, 0.8856], ["Ti", 0.0301, 0.0752, 0.7891], ["O", 0.9822, 0.0542, 0.8651], ["O", 0.0047, 0.3538, 0.8994], ["O", 0.6679, 0.1328, 0.8955], ["O", 0.3204, 0.6671, 0.6412], ["O", 0.6826, 0.5866, 0.7438], ["O", 0.1884, 0.8469, 0.6405], ["O", 0.674, 0.0169, 0.8474], ["O", 0.9864, 0.8887, 0.7912], ["O", 0.1472, 0.8046, 0.7487], ["O", 0.309, 0.1334, 0.7857], ["Tb", 0.6747, 0.9932, 0.6706], ["O", 0.6738, 0.3681, 0.957], ["O", 0.7661, 0.9428, 0.9096], ["O", 0.6237, 0.8037, 0.6432], ["O", 0.1692, 0.5228, 0.7962], ["O", 0.0683, 0.1137, 0.7502], ["O", 0.2668, 0.9641, 0.8917], ["O", 0.1871, 0.7625, 0.6904], ["O", 0.9909, 0.4888, 0.9581], ["O", 0.8718, 0.6364, 0.6409], ["O", 0.4736, 0.9889, 0.6438], ["O", 0.1813, 0.3389, 0.9605], ["Ti", 0.2521, 0.488, 0.7246], ["O", 0.7976, 0.5727, 0.6918], ["Ti", 0.7576, 0.1402, 0.7834], ["Ti", 0.1677, 0.7898, 0.8756], ["O", 0.2551, 0.1913, 0.8611], ["O", 0.6106, 0.1237, 0.6947], ["O", 0.1603, 0.2116, 0.8126], ["O", 0.5057, 0.0209, 0.9614], ["O", 0.8477, 0.6886, 0.9618], ["Ti", 0.306, 0.3336, 0.6671], ["Tb", 0.5483, 0.7863, 0.7536], ["Tb", 0.9957, 0.2868, 0.6727], ["O", 0.5902, 0.6713, 0.6976], ["O", 0.1689, 0.3285, 0.6423], ["O", 0.8289, 0.1588, 0.9578], ["O", 0.2871, 0.4808, 0.8458], ["O", 0.1463, 0.1558, 0.9115], ["O", 0.9062, 0.5075, 0.7464], ["Ti", 0.2754, 0.8241, 0.7263], ["O", 0.8743, 0.0687, 0.8014], ["O", 0.1484, 0.8336, 0.9598], ["Ti", 0.3166, 0.8089, 0.6603], ["O", 0.4784, 0.8491, 0.9056], ["Ti", 0.4816, 0.6621, 0.6666], ["Ti", 0.8243, 0.0009, 0.9456], ["Ti", 0.0048, 0.7262, 0.9325], ["O", 0.9818, 0.9576, 0.644], ["O", 0.7284, 0.3914, 0.8766], ["O", 0.335, 0.2069, 0.6429], ["O", 0.3112, 0.6652, 0.7358]]}, "structure_after_r2scan": {"lattice_angstrom": [[9.567, 5.524, 0.0], [-9.567, 5.524, 0.0], [0.0, 0.0, 46.489]], "sites_fractional": [["Ga", 0.9997, 0.4964, 0.6041], ["Ga", 0.167, 0.8342, 0.6018], ["Ga", 0.9964, 0.9929, 0.6065], ["Ga", 0.1667, 0.3303, 0.6028], ["Ga", 0.3311, 0.6638, 0.6008], ["Ga", 0.33, 0.1684, 0.6041], ["Ga", 0.4995, 0.4999, 0.604], ["Ga", 0.6645, 0.8286, 0.603], ["Ga", 0.4971, 0.9977, 0.6033], ["Ga", 0.6684, 0.3336, 0.6027], ["Ga", 0.8389, 0.6624, 0.6035], ["Ga", 0.8322, 0.163, 0.6038], ["N", 0.1636, 0.6637, 0.5894], ["N", 0.3344, 0.0043, 0.5896], ["N", 0.1622, 0.1615, 0.5902], ["N", 0.3328, 0.4977, 0.5891], ["N", 0.4988, 0.8326, 0.589], ["N", 0.5003, 0.3337, 0.5904], ["N", 0.6694, 0.6631, 0.5906], ["N", 0.8318, 0.9957, 0.5903], ["N", 0.6649, 0.1643, 0.5902], ["N", 0.8345, 0.4949, 0.5888], ["N", 0.9999, 0.8311, 0.5892], ["N", 1.0, 0.3303, 0.59], ["Ga", 0.1654, 0.6659, 0.5475], ["Ga", 0.3338, 0.0012, 0.5477], ["Ga", 0.1655, 0.1651, 0.5482], ["Ga", 0.3332, 0.4993, 0.5473], ["Ga", 0.5004, 0.834, 0.5473], ["Ga", 0.5, 0.3334, 0.548], ["Ga", 0.6674, 0.6661, 0.5481], ["Ga", 0.834, 0.9995, 0.5483], ["Ga", 0.6666, 0.1663, 0.548], ["Ga", 0.8338, 0.4996, 0.5474], ["Ga", 0.9997, 0.8336, 0.5478], ["Ga", 1.0, 0.3331, 0.548], ["N", 0.0, 0.5, 0.5339], ["N", 0.1667, 0.8333, 0.5339], ["N", 0.0, 0.0, 0.5339], ["N", 0.1667, 0.3333, 0.5339], ["N", 0.3333, 0.6667, 0.5339], ["N", 0.3333, 0.1667, 0.5339], ["N", 0.5, 0.5, 0.5339], ["N", 0.6667, 0.8333, 0.5339], ["N", 0.5, 0.0, 0.5339], ["N", 0.6667, 0.3333, 0.5339], ["N", 0.8333, 0.6667, 0.5339], ["N", 0.8333, 0.1667, 0.5339], ["Ga", 0.0, 0.5, 0.4918], ["Ga", 0.1667, 0.8333, 0.4918], ["Ga", 0.0, 0.0, 0.4918], ["Ga", 0.1667, 0.3333, 0.4918], ["Ga", 0.3333, 0.6667, 0.4918], ["Ga", 0.3333, 0.1667, 0.4918], ["Ga", 0.5, 0.5, 0.4918], ["Ga", 0.6667, 0.8333, 0.4918], ["Ga", 0.5, 0.0, 0.4918], ["Ga", 0.6667, 0.3333, 0.4918], ["Ga", 0.8333, 0.6667, 0.4918], ["Ga", 0.8333, 0.1667, 0.4918], ["N", 0.1667, 0.6667, 0.478], ["N", 0.3333, 1.0, 0.478], ["N", 0.1667, 0.1667, 0.478], ["N", 0.3333, 0.5, 0.478], ["N", 0.5, 0.8333, 0.478], ["N", 0.5, 0.3333, 0.478], ["N", 0.6667, 0.6667, 0.478], ["N", 0.8333, 1.0, 0.478], ["N", 0.6667, 0.1667, 0.478], ["N", 0.8333, 0.5, 0.478], ["N", 0.0, 0.8333, 0.478], ["N", 1.0, 0.3333, 0.478], ["Ga", 0.1667, 0.6667, 0.4359], ["Ga", 0.3333, 1.0, 0.4359], ["Ga", 0.1667, 0.1667, 0.4359], ["Ga", 0.3333, 0.5, 0.4359], ["Ga", 0.5, 0.8333, 0.4359], ["Ga", 0.5, 0.3333, 0.4359], ["Ga", 0.6667, 0.6667, 0.4359], ["Ga", 0.8333, 1.0, 0.4359], ["Ga", 0.6667, 0.1667, 0.4359], ["Ga", 0.8333, 0.5, 0.4359], ["Ga", 0.0, 0.8333, 0.4359], ["Ga", 1.0, 0.3333, 0.4359], ["N", 0.0, 0.5, 0.4222], ["N", 0.1667, 0.8333, 0.4222], ["N", 0.0, 0.0, 0.4222], ["N", 0.1667, 0.3333, 0.4222], ["N", 0.3333, 0.6667, 0.4222], ["N", 0.3333, 0.1667, 0.4222], ["N", 0.5, 0.5, 0.4222], ["N", 0.6667, 0.8333, 0.4222], ["N", 0.5, 0.0, 0.4222], ["N", 0.6667, 0.3333, 0.4222], ["N", 0.8333, 0.6667, 0.4222], ["N", 0.8333, 0.1667, 0.4222], ["Ga", 0.0, 0.5, 0.3801], ["Ga", 0.1667, 0.8333, 0.3801], ["Ga", 0.0, 0.0, 0.3801], ["Ga", 0.1667, 0.3333, 0.3801], ["Ga", 0.3333, 0.6667, 0.3801], ["Ga", 0.3333, 0.1667, 0.3801], ["Ga", 0.5, 0.5, 0.3801], ["Ga", 0.6667, 0.8333, 0.3801], ["Ga", 0.5, 0.0, 0.3801], ["Ga", 0.6667, 0.3333, 0.3801], ["Ga", 0.8333, 0.6667, 0.3801], ["Ga", 0.8333, 0.1667, 0.3801], ["N", 0.1667, 0.6667, 0.3663], ["N", 0.3333, 1.0, 0.3663], ["N", 0.1667, 0.1667, 0.3663], ["N", 0.3333, 0.5, 0.3663], ["N", 0.5, 0.8333, 0.3663], ["N", 0.5, 0.3333, 0.3663], ["N", 0.6667, 0.6667, 0.3663], ["N", 0.8333, 1.0, 0.3663], ["N", 0.6667, 0.1667, 0.3663], ["N", 0.8333, 0.5, 0.3663], ["N", 0.0, 0.8333, 0.3663], ["N", 1.0, 0.3333, 0.3663], ["H", 0.3333, 1.0, 0.3444], ["H", 0.1667, 0.1667, 0.3444], ["H", 0.3333, 0.5, 0.3444], ["H", 0.5, 0.8333, 0.3444], ["H", 0.6667, 0.6667, 0.3444], ["H", 0.6667, 0.1667, 0.3444], ["H", 0.8333, 0.5, 0.3444], ["H", 0.0, 0.8333, 0.3444], ["H", 1.0, 0.3333, 0.3444], ["Ga", 0.9984, 0.5017, 0.9976], ["Ga", 0.1658, 0.8336, 0.9996], ["Ga", 0.9985, 0.0013, 0.0031], ["Ga", 0.1686, 0.3382, 0.0012], ["Ga", 0.335, 0.6715, 0.9977], ["Ga", 0.3351, 0.165, 0.0004], ["Ga", 0.5026, 0.5029, 0.0013], ["Ga", 0.6651, 0.8341, 0.0038], ["Ga", 0.5022, 0.0034, 0.999], ["Ga", 0.6668, 0.3352, 0.998], ["Ga", 0.8358, 0.671, 0.002], ["Ga", 0.8326, 0.1701, 0.999], ["N", 0.1664, 0.6666, 0.0128], ["N", 0.3322, 0.9988, 0.0139], ["N", 0.1679, 0.1695, 0.0141], ["N", 0.3357, 0.5048, 0.0134], ["N", 0.4983, 0.8348, 0.0142], ["N", 0.5003, 0.3333, 0.0133], ["N", 0.6693, 0.6694, 0.0155], ["N", 0.8332, 0.0049, 0.0147], ["N", 0.6692, 0.172, 0.0131], ["N", 0.8331, 0.5012, 0.0134], ["N", 0.002, 0.8369, 0.0145], ["N", 0.9995, 0.3351, 0.0129], ["Ga", 0.1666, 0.6662, 0.0549], ["Ga", 0.3331, 0.9994, 0.0556], ["Ga", 0.1676, 0.1676, 0.0561], ["Ga", 0.3339, 0.5016, 0.0556], ["Ga", 0.4983, 0.8333, 0.0558], ["Ga", 0.5006, 0.3331, 0.0555], ["Ga", 0.6672, 0.6667, 0.0568], ["Ga", 0.8333, 0.0015, 0.0565], ["Ga", 0.667, 0.1676, 0.0552], ["Ga", 0.8334, 0.4992, 0.0553], ["Ga", 0.0008, 0.8334, 0.0564], ["Ga", 0.9994, 0.3337, 0.0553], ["N", 0.0, 0.5, 0.0696], ["N", 0.1667, 0.8333, 0.0696], ["N", 0.0, 0.0, 0.0696], ["N", 0.1667, 0.3333, 0.0696], ["N", 0.3333, 0.6667, 0.0696], ["N", 0.3333, 0.1667, 0.0696], ["N", 0.5, 0.5, 0.0696], ["N", 0.6667, 0.8333, 0.0696], ["N", 0.5, 0.0, 0.0696], ["N", 0.6667, 0.3333, 0.0696], ["N", 0.8333, 0.6667, 0.0696], ["N", 0.8333, 0.1667, 0.0696], ["Ga", 0.0, 0.5, 0.1117], ["Ga", 0.1667, 0.8333, 0.1117], ["Ga", 0.0, 0.0, 0.1117], ["Ga", 0.1667, 0.3333, 0.1117], ["Ga", 0.3333, 0.6667, 0.1117], ["Ga", 0.3333, 0.1667, 0.1117], ["Ga", 0.5, 0.5, 0.1117], ["Ga", 0.6667, 0.8333, 0.1117], ["Ga", 0.5, 0.0, 0.1117], ["Ga", 0.6667, 0.3333, 0.1117], ["Ga", 0.8333, 0.6667, 0.1117], ["Ga", 0.8333, 0.1667, 0.1117], ["N", 0.1667, 0.6667, 0.1255], ["N", 0.3333, 1.0, 0.1255], ["N", 0.1667, 0.1667, 0.1255], ["N", 0.3333, 0.5, 0.1255], ["N", 0.5, 0.8333, 0.1255], ["N", 0.5, 0.3333, 0.1255], ["N", 0.6667, 0.6667, 0.1255], ["N", 0.8333, 1.0, 0.1255], ["N", 0.6667, 0.1667, 0.1255], ["N", 0.8333, 0.5, 0.1255], ["N", 0.0, 0.8333, 0.1255], ["N", 1.0, 0.3333, 0.1255], ["Ga", 0.1667, 0.6667, 0.1676], ["Ga", 0.3333, 1.0, 0.1676], ["Ga", 0.1667, 0.1667, 0.1676], ["Ga", 0.3333, 0.5, 0.1676], ["Ga", 0.5, 0.8333, 0.1676], ["Ga", 0.5, 0.3333, 0.1676], ["Ga", 0.6667, 0.6667, 0.1676], ["Ga", 0.8333, 1.0, 0.1676], ["Ga", 0.6667, 0.1667, 0.1676], ["Ga", 0.8333, 0.5, 0.1676], ["Ga", 0.0, 0.8333, 0.1676], ["Ga", 1.0, 0.3333, 0.1676], ["N", 0.0, 0.5, 0.1814], ["N", 0.1667, 0.8333, 0.1814], ["N", 0.0, 0.0, 0.1814], ["N", 0.1667, 0.3333, 0.1814], ["N", 0.3333, 0.6667, 0.1814], ["N", 0.3333, 0.1667, 0.1814], ["N", 0.5, 0.5, 0.1814], ["N", 0.6667, 0.8333, 0.1814], ["N", 0.5, 0.0, 0.1814], ["N", 0.6667, 0.3333, 0.1814], ["N", 0.8333, 0.6667, 0.1814], ["N", 0.8333, 0.1667, 0.1814], ["Ga", 0.0, 0.5, 0.2235], ["Ga", 0.1667, 0.8333, 0.2235], ["Ga", 0.0, 0.0, 0.2235], ["Ga", 0.1667, 0.3333, 0.2235], ["Ga", 0.3333, 0.6667, 0.2235], ["Ga", 0.3333, 0.1667, 0.2235], ["Ga", 0.5, 0.5, 0.2235], ["Ga", 0.6667, 0.8333, 0.2235], ["Ga", 0.5, 0.0, 0.2235], ["Ga", 0.6667, 0.3333, 0.2235], ["Ga", 0.8333, 0.6667, 0.2235], ["Ga", 0.8333, 0.1667, 0.2235], ["N", 0.1667, 0.6667, 0.2372], ["N", 0.3333, 1.0, 0.2372], ["N", 0.1667, 0.1667, 0.2372], ["N", 0.3333, 0.5, 0.2372], ["N", 0.5, 0.8333, 0.2372], ["N", 0.5, 0.3333, 0.2372], ["N", 0.6667, 0.6667, 0.2372], ["N", 0.8333, 1.0, 0.2372], ["N", 0.6667, 0.1667, 0.2372], ["N", 0.8333, 0.5, 0.2372], ["N", 0.0, 0.8333, 0.2372], ["N", 1.0, 0.3333, 0.2372], ["H", 0.3333, 1.0, 0.2592], ["H", 0.1667, 0.1667, 0.2592], ["H", 0.3333, 0.5, 0.2592], ["H", 0.5, 0.8333, 0.2592], ["H", 0.6667, 0.6667, 0.2592], ["H", 0.6667, 0.1667, 0.2592], ["H", 0.8333, 0.5, 0.2592], ["H", 0.0, 0.8333, 0.2592], ["H", 1.0, 0.3333, 0.2592], ["O", 0.3327, 0.5084, 0.6866], ["O", 0.455, 0.1343, 0.8322], ["O", 0.1426, 0.9055, 0.8418], ["O", 0.7227, 0.1507, 0.7443], ["O", 0.9907, 0.0173, 0.9622], ["O", 0.2136, 0.2576, 0.6991], ["Tb", 0.4984, 0.1845, 0.6701], ["O", 0.3398, 0.5437, 0.9035], ["O", 0.5174, 0.2155, 0.752], ["O", 0.5602, 0.7224, 0.8623], ["Tb", 0.1535, 0.49, 0.9307], ["O", 0.6376, 0.5806, 0.9116], ["Ti", 0.6489, 0.5464, 0.707], ["O", 0.6765, 0.2114, 0.8001], ["O", 0.8869, 0.0806, 0.6967], ["Tb", 0.3475, 0.4477, 0.8002], ["Tb", 0.3044, 0.1826, 0.7381], ["O", 0.8272, 0.153, 0.6429], ["Tb", 0.3452, 0.8883, 0.9322], ["Ti", 0.9924, 0.4363, 0.8018], ["Ti", 0.5038, 0.2217, 0.7931], ["O", 0.9537, 0.5992, 0.7996], ["O", 0.9329, 0.2977, 0.773], ["O", 0.6807, 0.3449, 0.6434], ["O", 0.9311, 0.3214, 0.8342], ["O", 0.6212, 0.9338, 0.7846], ["O", 0.473, 0.5069, 0.6435], ["O", 0.8513, 0.3582, 0.6925], ["O", 0.0631, 0.3772, 0.7198], ["Ti", 0.8821, 0.3365, 0.7348], ["O", 0.8484, 0.5423, 0.9187], ["O", 0.1391, 0.6801, 0.9116], ["O", 0.9867, 0.4677, 0.6441], ["O", 0.278, 0.7132, 0.8586], ["O", 0.9893, 0.6563, 0.8578], ["O", 0.5061, 0.3732, 0.8031], ["Ti", 0.6913, 0.5257, 0.9439], ["Tb", 0.7726, 0.5822, 0.8761], ["Tb", 0.6825, 0.203, 0.8489], ["O", 0.7857, 0.8945, 0.7458], ["O", 0.3047, 0.1489, 0.961], ["O", 0.3682, 0.0625, 0.7089], ["Tb", 0.0135, 0.8142, 0.67], ["O", 0.6814, 0.8461, 0.9641], ["Ti", 0.272, 0.0898, 0.8297], ["O", 0.3424, 0.6751, 0.9578], ["O", 0.8018, 0.7095, 0.8342], ["O", 0.3246, 0.3871, 0.7517], ["Ti", 0.9705, 0.7398, 0.8231], ["Ti", 0.3719, 0.617, 0.8675], ["O", 0.9878, 0.8707, 0.7155], ["Tb", 0.9198, 0.6948, 0.753], ["Ti", 0.5267, 0.0784, 0.7293], ["Ti", 0.1049, 0.0082, 0.8827], ["O", 0.4625, 0.8071, 0.6851], ["O", 0.4495, 0.8971, 0.741], ["Tb", 0.8026, 0.3149, 0.9196], ["O", 0.994, 0.8195, 0.9053], ["Tb", 0.6814, 0.8268, 0.8214], ["O", 0.5424, 0.5321, 0.9628], ["O", 0.5197, 0.6592, 0.7939], ["Tb", 0.0741, 0.2658, 0.8601], ["Ti", 0.84, 0.4698, 0.6635], ["O", 0.5002, 0.3683, 0.6943], ["Tb", 0.5258, 0.6854, 0.9304], ["Ti", 0.9334, 0.9954, 0.7251], ["Ti", 0.1642, 0.1675, 0.9481], ["Ti", 0.6375, 0.9427, 0.8855], ["Ti", 0.0284, 0.0533, 0.7906], ["O", 0.9757, 0.0252, 0.8647], ["O", 0.9996, 0.3356, 0.9003], ["O", 0.6717, 0.1131, 0.8958], ["O", 0.3282, 0.6707, 0.6409], ["O", 0.6797, 0.5974, 0.7431], ["O", 0.1922, 0.8436, 0.641], ["O", 0.6681, 0.9913, 0.8475], ["O", 0.9869, 0.866, 0.7912], ["O", 0.1421, 0.7505, 0.7489], ["O", 0.3051, 0.1068, 0.7873], ["Tb", 0.6886, 0.9865, 0.6717], ["O", 0.672, 0.3576, 0.9578], ["O", 0.7568, 0.9156, 0.9107], ["O", 0.6273, 0.8032, 0.642], ["O", 0.1668, 0.4959, 0.799], ["O", 0.0738, 0.106, 0.7524], ["O", 0.2614, 0.9417, 0.8921], ["O", 0.197, 0.7552, 0.6908], ["O", 0.9929, 0.4929, 0.9584], ["O", 0.8741, 0.6388, 0.6412], ["O", 0.4808, 0.9894, 0.6439], ["O", 0.1739, 0.3306, 0.9607], ["Ti", 0.2489, 0.4391, 0.7229], ["O", 0.8225, 0.5873, 0.6936], ["Ti", 0.7525, 0.1148, 0.7825], ["Ti", 0.1676, 0.7706, 0.8743], ["O", 0.2505, 0.1627, 0.8631], ["O", 0.6151, 0.1097, 0.6951], ["O", 0.1568, 0.185, 0.8148], ["O", 0.502, 0.013, 0.961], ["O", 0.8445, 0.678, 0.9618], ["Ti", 0.3213, 0.3426, 0.6664], ["Tb", 0.5563, 0.7577, 0.7523], ["Tb", 0.0002, 0.2897, 0.6726], ["O", 0.6125, 0.6854, 0.695], ["O", 0.1761, 0.3269, 0.6428], ["O", 0.8258, 0.1513, 0.9579], ["O", 0.2884, 0.4546, 0.8473], ["O", 0.13, 0.1428, 0.9111], ["O", 0.871, 0.4765, 0.7461], ["Ti", 0.2716, 0.7608, 0.7273], ["O", 0.8717, 0.0485, 0.8016], ["O", 0.1453, 0.8201, 0.9599], ["Ti", 0.3258, 0.8126, 0.6604], ["O", 0.4745, 0.831, 0.9046], ["Ti", 0.4872, 0.6635, 0.666], ["Ti", 0.8199, 0.9921, 0.9456], ["Ti", 0.0021, 0.7078, 0.9328], ["O", 0.9871, 0.9585, 0.6446], ["O", 0.7206, 0.3689, 0.8777], ["O", 0.3423, 0.2068, 0.644], ["O", 0.318, 0.6225, 0.7363]]}, "definitions": "The barrier for holes is the channel's valence edge less the insulator's, and that for electrons is the insulator's conduction edge less the channel's. By our own rule, the glass's valence edge passes over one filled level for every 20 anions, which in oxides usually puts it 0.2 to 0.7 eV under the highest, and with nitrogen can put it further. Its conduction edge passes over up to as many empty levels that are spread over fewer than ten atoms.", "run_times": ["r²SCAN and HSE06 on the channel's crystal in our DFT code (4 atoms): 11 s on 16 vCPUs (Intel Xeon).", "melt, quench and vibrations of the glass with PET-MAD, 6 runs (98 atoms): 2,085 to 2,365 s each on 4 vCPUs (AMD EPYC).", "r²SCAN relaxation of the glass in our DFT code, 6 runs (98 atoms): 110 to 521 s each on 16 vCPUs (AMD EPYC, Intel Xeon).", "levels of the glass in our DFT code, once with HSE06 and twice with dielectric-dependent PBE0, 6 runs (98 atoms): 219 to 518 s each on 16 vCPUs (AMD EPYC, Intel Xeon).", "melt and quench of the insulator on the channel with PET-MAD, 10 runs (289 atoms): 885 to 2,117 s each on 16 vCPUs (AMD EPYC, Intel Xeon).", "r²SCAN relaxation of the stack in our DFT code, 10 runs (379 atoms): 590 to 1,278 s each on 16 vCPUs (AMD EPYC, Intel Xeon)."]}